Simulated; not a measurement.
{"formula": "SrLaCu2", "space_group": "R3m", "property": "plasma frequency and Fermi velocity", "method": {"name": "r²SCAN+rVV10", "program": "The DFT code and BoltzTraP2 26.3.1", "known_error": "In our tests on 28 metals, its plasma frequencies missed the measured ones by 13% in the median and were mostly too high, most of all in the magnets Fe and FeSn, at 1.7 and 2.6 times the measured."}, "notes": ["BoltzTraP2 interpolated the bands from 299 irreducible k-points. The sums over the Fermi surface are at 300 K, without spin–orbit coupling. The plasma frequency is Drude's, unscreened. All electrons are taken to have one mean free path λ, which isn't calculated. Correlations that make electrons heavier are left out.", "These are the figures of the magnetic order that is given, and can change much with that order."], "caution": "The crystal's structure or ground state is in some doubt; see the notes after the results.", "values": {"plasma_frequency_eV": 2.65, "rms_fermi_velocity_1e5_m_per_s": 3.01, "resistivity_times_mean_free_path_1e-16_ohm_m2": 22.5, "lowest_plasma_frequency_eV": 1.82, "highest_plasma_frequency_eV": 2.99, "resistivity_times_mean_free_path_along_best_axis_1e-16_ohm_m2": 18.6, "resistivity_times_mean_free_path_along_worst_axis_1e-16_ohm_m2": 38.7}, "structure": {"cell": {"a": 4.248, "c": 22.29}, "sites": [["Sr", "3a", 0, 0, 0], ["La", "3a", 0, 0, 0.174], ["Cu", "3a", 0, 0, 0.4267], ["Cu", "3a", 0, 0, 0.7607]], "relaxed_in": "r²SCAN+rVV10", "starting_structure": "a calculated one from the Alexandria database"}, "ground_state": {"method": "r²SCAN+rVV10", "program": "dft", "energy_above_hull_meV_per_atom": 86, "magnetic_order": "antiferromagnetic", "kind_of_order_is_decided_in_this_method": false}, "notes_on_the_results": {"notes": ["The plasma frequency is 2.99 eV in the ab plane and 1.82 along c, with a root mean square of 2.65. On their own k-mesh, these sums have 0.87 states per eV and atom at the Fermi level.", "The resistivity times λ is 18.6 × 10⁻¹⁶ Ω m² in the ab plane and 38.7 along c, with a harmonic mean of 22.5.", "The remaining notes are on the crystal's structure and ground state.", "The magnetic order is undecided, since the lowest states are too close to rank with confidence. Only some starts reach its moments, and DFT often gives such a metal moments that the real one lacks, so this one's may not be real."]}, "run_times": {"this_property": ["r²SCAN+rVV10 single point with band energies, 5 runs (8 atoms, 1,024 k-points, spin-polarised): from 58 s (bands at 111 k-points) to 3.1 min (bands at 48 k-points) on 16 vCPUs, summing to 11 min.", "BoltzTraP2, band interpolation and Boltzmann transport, 3 runs (8 atoms): from 6 s (10 bands, 48 irreducible k-points) to 8 s (10 bands, 299 irreducible k-points) on 4 vCPUs (AMD EPYC), summing to 21 s.", "Together these used 2.9 vCPU-hours."]}}